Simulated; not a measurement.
{"formula": "CaSO3", "space_group": "P2_1/c", "property": "band gap under pressure", "method": {"name": "r²SCAN, from cells of slightly less and more volume with the shape and atoms relaxed, at 0 K", "program": "dft", "known_error": "In our tests of r²SCAN on nine mostly stiff crystals without moments, the gap's dE/d ln V was on average 1.0 eV from the measured one and its dE/dP 7 meV per GPa, though a soft crystal's error per GPa can be many times that."}, "notes": ["The remaining notes are on the crystal's structure and ground state.", "The gap in r²SCAN is typically 20 to 30% too narrow, by our tests."], "caution": "Some of these results are doubtful; see the notes after them.", "structure": {"cell": {"a": 6.21, "b": 6.678, "c": 7.977, "beta": 127.73}, "sites": [["Ca", "4e", 0.165, 0.1425, 0.3781], ["S", "4e", 0.3411, 0.665, 0.5967], ["O", "4e", 0.0991, 0.685, 0.9876], ["O", "4e", 0.2158, 0.0105, 0.9424], ["O", "4e", 0.383, 0.5957, 0.7973]], "relaxed_in": "r²SCAN", "starting_structure": "a guess, made by putting other elements into another crystal's structure, and relaxing or resizing it with learned potentials"}, "values": {"gap_slope_with_pressure_meV_per_GPa": null, "gap_slope_with_log_volume_eV": null, "least_direct_gap_slope_with_log_volume_eV": null, "hydrostatic_bulk_modulus_GPa": 65.3}, "ground_state": {"method": "r²SCAN", "program": "dft", "energy_above_hull_meV_per_atom": 85, "band_gap_eV": 5.34, "magnetic_order": "none"}, "notes_on_the_results": {"notes": ["With 2% less and more volume (steps of 0.02 in ln V), and the shape and atoms relaxed, the pressure changes by +1.38 and −1.23 GPa, which is a bulk modulus of 65.3 GPa. Each 1% of volume changes a by 0.60%, b by 0.20% and c by 0.22%, and the angles too.", "The r²SCAN gap changes by +11 meV when squeezed and by −29 meV when stretched. Those make no single slope. The squeezed side alone gives a dE/d ln V of −0.54 eV and the stretched side −1.46, and neither counts as a result.", "The least direct gap changes by +42 meV when squeezed and by −54 meV when stretched. Those make no single slope. The squeezed side alone gives a dE/d ln V of −2.10 eV and the stretched side −2.68, and neither counts as a result."]}, "run_times": {"this_property": ["r²SCAN relaxation in a fixed cell, 9 runs (20 atoms, 150 k-points): from 15 s (2 steps) to 28 s (7 steps) on 16 vCPUs (AMD EPYC), summing to 3.0 min.", "r²SCAN single point with band energies, 3 runs (20 atoms, 36 k-points): from 6 s (bands at 70 k-points) to 10 s (bands at 62 k-points) on 16 vCPUs (AMD EPYC), summing to 25 s.", "Together these used 55 vCPU-minutes."]}}